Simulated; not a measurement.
{"material": "Ba(110) on Ta-ended Ta₂B(001) (CuAl₂ structure)", "family": "metal films on borides", "design": {"metal": "Ba(110)", "substrate": "Ta2B(001):Ta"}, "interface": "Ba(110) on Ta-ended Ta₂B(001) (CuAl₂ structure)", "metal_structure": "bcc", "model": "A clean film on a clean face, at 0 K. It is strained to a common cell with at least six of its atoms to a layer, and never to a smaller one or a multiple of that, even where the two lattices match, so it usually meets the face at many different sites. The work of adhesion is the work to part them, or twice the metal's surface energy if that is less. The contact angle follows from it by the Young–Dupré equation.", "method": "r²SCAN+rVV10 with PAW at 450 eV, in the DFT code. The learned potential PET-MAD searched for the face's reconstruction and the film's placing, and DFT relaxed the lowest that it found, with the ceramic's lower half held and the film's outer layers rigid. There is no dipole correction. Each material's crystal and surface energy, and an insulator's band edges, were calculated once beforehand, and aren't among this design's timed runs.", "check_against_measurements": {"summary": "The work of adhesion was compared with published wetting, mostly read at second hand (Samsonov 1973, Passerone 2006 and 2007, and others). Nearly all is of liquid drops, whose works were divided by 0.78, the median ratio of the liquids' measured tensions to the calculated surface energies. On 18 pairs, changes were 1.21 J/m² off, against 1.36 for predicting none. All 18 were calculated to wet fully, though 13 were measured at over 90°, perhaps on oxidised faces. Each value is then twice the metal's surface energy, whatever the substrate. With one disputed pair, Cu on TiB₂, the method is no better than predicting no change. The height is unchecked. Those pairs are all on TiB₂, ZrB₂ and HfB₂, so the other borides are unchecked, as are films of Sb, Bi and compounds.", "properties": {"work of adhesion": {"bar": "missed, with an error in a change of 1.21 J/m² where at most 0.45 was allowed, and 55% of signs right where 80% were needed", "least_change_taken_as_resolved": "1.3 J/m²"}}}, "known_limit": "The work to part is the strained film's, while the metal's surface energy is the unstrained one. The contact angle, the cap on the work of adhesion and any interface energy therefore mix the two, and may be biased where the strain changes the film's area by over 5%, as it does in this cell. The size of that bias wasn't calculated.", "warnings": ["This face's ending names its highest atoms, or an ionic crystal's highest cation, which needn't make up its whole outer plane."], "work_of_adhesion_J_per_m2": 0.8, "work_to_part_J_per_m2": 1.94, "work_to_part_before_sides_relax_J_per_m2": 2.0, "work_to_part_by_PET_MAD_J_per_m2": 1.57, "given_back_as_sides_relax_J_per_m2": {"film": 0.04, "ceramic": 0.02}, "contact_angle_degrees": 0, "metal_surface_energy_J_per_m2": 0.4, "ceramic_surface_energy_mean_of_both_faces_J_per_m2": 3.34, "first_layer_above_highest_ceramic_atom_angstrom": 3.14, "first_layer_to_nearest_ceramic_atom": {"Ba–Ta": {"least_angstrom": 3.39, "mean_angstrom": 3.53, "film_atoms": 6, "film_atoms_near_the_least": 5, "near_means_within_angstrom": 0.35}, "Ba–B": {"least_angstrom": 3.98, "mean_angstrom": 4.38, "film_atoms": 6, "film_atoms_near_the_least": 3, "near_means_within_angstrom": 0.35}}, "in_the_top_angstrom_of_a_cell_of_the_bare_face": "4 Ta", "area_angstrom2": 100.1, "film_principal_strains": [-0.0015, -0.0586], "angle_as_laid_between_film_shortest_in_plane_bond_and_face_shortest_repeat_degrees": 26.6, "k_mesh": [3, 2, 1], "crystals": ["Ta₂B is indexed in I4/mcm, with a = 5.775 Å, c = 4.853 Å, as DFT relaxed it. It started from the Crystallography Open Database's entry 1511330, which PET-MAD relaxed first."], "structure_relaxed_by_PET_MAD": {"cell_angstrom": [[5.775, 5.775, 0.0], [-11.55, 5.775, 0.0], [0.0, 0.0, 32.73]], "elements": ["Ta", "Ta", "Ta", "Ta", "Ta", "Ta", "Ta", "Ta", "Ta", "Ta", "Ta", "Ta", "B", "B", "B", "B", "B", "B", "Ta", "Ta", "Ta", "Ta", "Ta", "Ta", "Ta", "Ta", "Ta", "Ta", "Ta", "Ta", "B", "B", "B", "B", "B", "B", "Ta", "Ta", "Ta", "Ta", "Ta", "Ta", "Ta", "Ta", "Ta", "Ta", "Ta", "Ta", "B", "B", "B", "B", "B", "B", "Ta", "Ta", "Ta", "Ta", "Ta", "Ta", "Ta", "Ta", "Ta", "Ta", "Ta", "Ta", "B", "B", "B", "B", "B", "B", "Ba", "Ba", "Ba", "Ba", "Ba", "Ba", "Ba", "Ba", "Ba", "Ba", "Ba", "Ba", "Ba", "Ba", "Ba", "Ba", "Ba", "Ba", "Ba", "Ba", "Ba", "Ba", "Ba", "Ba"], "positions_angstrom": [[-0.992, 3.82, 13.4], [-6.708, 3.874, 13.395], [-6.747, 9.618, 13.43], [0.929, 7.673, 13.395], [-4.788, 7.728, 13.398], [0.971, 1.931, 13.431], [-3.829, 4.793, 13.426], [-9.61, 4.806, 13.407], [1.902, 4.834, 13.447], [3.839, 6.745, 13.408], [-1.944, 6.757, 13.429], [-7.674, 6.719, 13.45], [-2.905, 2.871, 12.252], [-2.871, 8.676, 12.252], [-8.663, 8.661, 12.324], [-5.752, 5.791, 12.274], [-5.774, 11.55, 12.326], [-0.023, 5.758, 12.279], [1.908, 6.735, 11.025], [-3.854, 6.752, 11.024], [-9.638, 6.751, 11.04], [-0.97, 1.907, 11.029], [-0.972, 7.685, 11.023], [-6.755, 7.695, 11.033], [-1.921, 4.798, 11.023], [-7.685, 4.816, 11.024], [3.862, 4.8, 11.04], [-4.804, 3.863, 11.023], [-4.806, 9.643, 11.03], [0.978, 3.856, 11.036], [-5.771, 5.781, 9.833], [0.001, -0.001, 9.815], [-0.002, 5.767, 9.828], [-2.889, 2.88, 9.842], [-2.886, 8.668, 9.843], [2.887, 2.887, 9.822], [-0.963, 3.85, 8.572], [-6.738, 3.85, 8.572], [-6.738, 9.626, 8.572], [0.963, 7.7, 8.572], [-4.812, 7.7, 8.572], [0.963, 1.925, 8.572], [-3.85, 4.812, 8.572], [-3.85, 10.588, 8.572], [1.925, 4.812, 8.572], [-1.925, 0.963, 8.572], [-1.925, 6.738, 8.572], [-7.7, 6.738, 8.572], [-2.888, 2.888, 7.351], [-2.888, 8.663, 7.351], [2.888, 2.888, 7.351], [-5.776, 5.775, 7.35], [5.775, 5.775, 7.35], [-0.0, 5.775, 7.35], [1.92, 6.743, 6.147], [-3.856, 6.743, 6.147], [-9.631, 6.743, 6.147], [-0.968, 1.92, 6.148], [-0.968, 7.695, 6.148], [-6.743, 7.695, 6.148], [-1.92, 4.808, 6.148], [-7.696, 4.808, 6.148], [3.855, 4.808, 6.148], [-4.808, 3.854, 6.148], [-4.808, 9.63, 6.148], [0.967, 3.854, 6.148], [-5.776, 5.774, 5.5], [-5.776, 11.55, 5.5], [-0.0, 5.774, 5.5], [-2.888, 2.888, 5.5], [-2.888, 8.663, 5.5], [2.887, 2.888, 5.5], [-9.294, 13.897, 16.362], [-5.764, 11.557, 16.318], [-13.799, 14.975, 16.367], [-6.356, 16.73, 16.369], [-2.877, 14.45, 16.333], [-10.958, 17.92, 16.368], [-10.083, 15.89, 20.167], [-6.156, 14.067, 20.104], [-2.475, 11.933, 20.086], [-12.984, 13.01, 20.171], [-9.043, 11.183, 20.092], [-5.366, 9.052, 20.107], [-9.606, 13.497, 23.688], [-5.756, 11.572, 23.688], [-13.456, 15.422, 23.688], [-6.719, 16.385, 23.688], [-2.868, 14.46, 23.688], [-10.569, 18.31, 23.688], [-10.088, 15.904, 27.23], [-6.237, 13.978, 27.23], [-2.387, 12.053, 27.23], [-12.975, 13.016, 27.23], [-9.125, 11.091, 27.23], [-5.275, 9.166, 27.23]]}, "structure_relaxed_by_DFT": {"cell_angstrom": [[5.775, 5.775, 0.0], [-11.55, 5.775, 0.0], [0.0, 0.0, 32.73]], "elements": ["Ta", "Ta", "Ta", "Ta", "Ta", "Ta", "Ta", "Ta", "Ta", "Ta", "Ta", "Ta", "B", "B", "B", "B", "B", "B", "Ta", "Ta", "Ta", "Ta", "Ta", "Ta", "Ta", "Ta", "Ta", "Ta", "Ta", "Ta", "B", "B", "B", "B", "B", "B", "Ta", "Ta", "Ta", "Ta", "Ta", "Ta", "Ta", "Ta", "Ta", "Ta", "Ta", "Ta", "B", "B", "B", "B", "B", "B", "Ta", "Ta", "Ta", "Ta", "Ta", "Ta", "Ta", "Ta", "Ta", "Ta", "Ta", "Ta", "B", "B", "B", "B", "B", "B", "Ba", "Ba", "Ba", "Ba", "Ba", "Ba", "Ba", "Ba", "Ba", "Ba", "Ba", "Ba", "Ba", "Ba", "Ba", "Ba", "Ba", "Ba", "Ba", "Ba", "Ba", "Ba", "Ba", "Ba"], "positions_angstrom": [[-0.924, 3.87, 13.364], [-6.665, 3.899, 13.348], [-6.683, 9.664, 13.383], [0.89, 7.652, 13.35], [-4.851, 7.68, 13.364], [0.909, 1.886, 13.382], [-3.876, 4.858, 13.394], [-9.66, 4.851, 13.386], [1.864, 4.896, 13.394], [3.883, 6.698, 13.386], [-1.901, 6.693, 13.394], [-7.641, 6.653, 13.394], [-2.899, 2.881, 12.327], [-2.877, 8.669, 12.326], [-8.663, 8.663, 12.398], [-5.765, 5.784, 12.118], [-5.776, 11.551, 12.108], [-0.011, 5.767, 12.12], [1.94, 6.75, 10.976], [-3.83, 6.754, 10.977], [-9.603, 6.761, 10.987], [-0.984, 1.942, 10.977], [-0.979, 7.712, 10.975], [-6.761, 7.722, 10.987], [-1.945, 4.796, 10.978], [-7.715, 4.8, 10.975], [3.828, 4.789, 10.987], [-4.796, 3.838, 10.975], [-4.792, 9.609, 10.977], [0.986, 3.828, 10.987], [-5.775, 5.782, 9.884], [-0.0, 0.0, 9.896], [-0.0, 5.769, 9.884], [-2.888, 2.887, 9.751], [-2.887, 8.663, 9.752], [2.888, 2.888, 9.737], [-0.963, 3.85, 8.572], [-6.738, 3.85, 8.572], [-6.738, 9.626, 8.572], [0.963, 7.7, 8.572], [-4.812, 7.7, 8.572], [0.963, 1.925, 8.572], [-3.85, 4.812, 8.572], [-3.85, 10.588, 8.572], [1.925, 4.812, 8.572], [-1.925, 0.963, 8.572], [-1.925, 6.738, 8.572], [-7.7, 6.738, 8.572], [-2.888, 2.888, 7.351], [-2.888, 8.663, 7.351], [2.888, 2.888, 7.351], [-5.776, 5.775, 7.35], [5.775, 5.775, 7.35], [-0.0, 5.775, 7.35], [1.92, 6.743, 6.147], [-3.856, 6.743, 6.147], [-9.631, 6.743, 6.147], [-0.968, 1.92, 6.148], [-0.968, 7.695, 6.148], [-6.743, 7.695, 6.148], [-1.92, 4.808, 6.148], [-7.696, 4.808, 6.148], [3.855, 4.808, 6.148], [-4.808, 3.854, 6.148], [-4.808, 9.63, 6.148], [0.967, 3.854, 6.148], [-5.776, 5.774, 5.5], [-5.776, 11.55, 5.5], [-0.0, 5.774, 5.5], [-2.888, 2.888, 5.5], [-2.888, 8.663, 5.5], [2.887, 2.888, 5.5], [-9.443, 13.73, 16.501], [-5.771, 11.551, 16.587], [-13.64, 15.156, 16.501], [-6.513, 16.538, 16.61], [-2.882, 14.437, 16.379], [-10.794, 18.122, 16.611], [-10.076, 15.875, 20.296], [-6.242, 13.974, 20.296], [-2.386, 12.054, 20.252], [-12.993, 13.032, 20.296], [-9.134, 11.078, 20.252], [-5.278, 9.157, 20.3], [-9.607, 13.491, 23.851], [-5.756, 11.566, 23.851], [-13.457, 15.416, 23.851], [-6.719, 16.378, 23.851], [-2.869, 14.453, 23.851], [-10.569, 18.304, 23.851], [-10.088, 15.897, 27.393], [-6.238, 13.972, 27.393], [-2.388, 12.047, 27.393], [-12.975, 13.01, 27.393], [-9.125, 11.084, 27.393], [-5.275, 9.159, 27.393]]}, "work_of_adhesion_is_capped": "The calculated work to part is larger than the metal's own work of cohesion, so the work of adhesion is the latter. The work to part is the interface's, and a margin of under about 0.1 J/m² doesn't settle which would break first.", "run_times": ["search of a film's placings with PET-MAD (96 atoms): 145 s on 16 vCPUs (AMD EPYC).", "r²SCAN+rVV10 relaxation of a slab, 5 runs (24 to 96 atoms): 20 to 253 s each on 16 vCPUs (AMD EPYC, Intel Xeon)."]}